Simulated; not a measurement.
{"formula": "NiFe(PO4)2", "space_group": "R3", "property": "relaxed structure and formation energy", "method": {"name": "r²SCAN", "program": "dft", "known_error": "On oxides and halides in our tests, it missed measured formation enthalpies by 0.07 eV per atom and volumes by 1% on average. Its competing phases and elements may have used any of our builds. Put on one zero, their energies agreed within 0.13 meV per atom in nine of ten, but about one magnetic run in fifty ended in another state."}, "notes": ["The hull is built from a list of measured and predicted phases of these elements, in the same method. Most of those were relaxed by a learned potential and then loosely by DFT, which in a few left the potential's cell as it was.", "In our tests the cohesive energies of 22 transition metals missed by 0.4 eV per atom on average, and a compound carries its elements' errors in proportion.", "The states at the Fermi level are averaged over about 0.1 eV.", "A label such as Ni1 counts that element's sites, in the structure's order.", "Without a U, r²SCAN can turn an insulating oxide or halide with moments into a metal.", "r²SCAN can give a metal moments that are too large, or that the real one lacks, and can choose the wrong order."], "caution": "Some of these results are doubtful; see the notes after them.", "values": {"formation_energy_eV_per_atom": -1.9, "energy_above_hull_meV_per_atom": 70, "cohesive_energy_eV_per_atom": 5.13, "band_gap_eV": 0.0, "states_at_fermi_level_per_eV_per_atom": 0.15, "unenhanced_sommerfeld_coefficient_mJ_per_K2_per_mol_of_atoms": 0.36, "density_g_per_cm3": 3.65, "volume_Å3_per_atom": 11.54, "magnetic_order": "ferromagnetic", "kind_of_order_is_decided_in_this_method": false, "net_moment_μB_per_formula_unit": 6.0, "dimensions_of_bonding": 3, "is_polar": true, "nearest_neighbours_Å": {"P–O": 1.51, "Fe–O": 1.86, "Ni–O": 1.86}, "neighbours": {"Ni1 and Ni3": "6 O at 2.08 to 2.11 Å", "Ni2": "6 O (3 at 1.86 and 3 at 1.91 Å) [NiO₆ octahedron, angles 80 to 99°]", "Fe1 and Fe3": "6 O at 1.86 to 2.02 Å [FeO₆ octahedron, angles 77 to 100°]", "Fe2": "6 O (3 at 1.91 and 3 at 2.04 Å) [FeO₆ octahedron, angles 77 to 99°]", "P1 and P2": "4 O at 1.51 to 1.57 Å", "O1, O3 and O8": "1 P at 1.54 to 1.55 Å, 1 Fe at 2.02 to 2.04 Å and 1 Ni at 2.08 to 2.11 Å", "O2, O4 and O5": "1 P at 1.51 to 1.52 Å and 1 Fe at 1.86 to 1.91 Å (P–O–Fe 151 to 152°)", "O6": "1 P at 1.53 Å and 1 Ni at 1.86 Å (P–O–Ni 151°)", "O7": "1 P at 1.57 Å and 2 Ni at 1.91 and 2.10 Å"}, "shortest_distances_of_other_pairs_Å": {"Ni–Ni": 2.84, "Ni–Fe": 2.85}, "lowest_mixture_of_other_formulas": [{"formula": "FePO4", "space_group": "P-1", "share_of_atoms": 0.5, "formation_energy_eV_per_atom": -2.113, "structure_is_from": "the Materials Project"}, {"formula": "Ni2P2O7", "space_group": "P2_1/c", "share_of_atoms": 0.458, "formation_energy_eV_per_atom": -1.991, "structure_is_from": "the Materials Project"}, {"formula": "O2", "space_group": "C2/m", "share_of_atoms": 0.042, "formation_energy_eV_per_atom": -0.028, "structure_is_from": "the Materials Project"}], "energy_above_that_mixture_meV_per_atom": 70}, "structure": {"cell": {"a": 8.447, "c": 20.171}, "sites": [["Ni", "3a", 0, 0, 0], ["Ni", "3a", 0, 0, 0.1408], ["Ni", "3a", 0, 0, 0.5015], ["Fe", "3a", 0, 0, 0.3574], ["Fe", "3a", 0, 0, 0.6444], ["Fe", "3a", 0, 0, 0.8588], ["P", "9b", 0.0021, 0.7036, 0.7528], ["P", "9b", 0.0422, 0.3778, 0.9157], ["O", "9b", 0.0327, 0.1911, 0.9262], ["O", "9b", 0.0167, 0.1998, 0.3118], ["O", "9b", 0.003, 0.8283, 0.4268], ["O", "9b", 0.0002, 0.8017, 0.8152], ["O", "9b", 0.1354, 0.6678, 0.3568], ["O", "9b", 0.1337, 0.4795, 0.8519], ["O", "9b", 0.1812, 0.694, 0.7436], ["O", "9b", 0.1636, 0.4886, 0.2412]], "relaxed_in": "r²SCAN", "before_relaxation": {"source": "a calculated one from the Alexandria database", "space_group": "R3", "cell": {"a": 8.601, "c": 20.721}, "sites": [["Ni", "3a", 0, 0, 0], ["Ni", "3a", 0, 0, 0.1403], ["Ni", "3a", 0, 0, 0.4993], ["Fe", "3a", 0, 0, 0.3569], ["Fe", "3a", 0, 0, 0.6416], ["Fe", "3a", 0, 0, 0.8563], ["P", "9b", 0.0021, 0.7034, 0.7481], ["P", "9b", 0.0376, 0.3687, 0.9168], ["O", "9b", 0.0006, 0.1733, 0.9254], ["O", "9b", 0.0055, 0.1981, 0.3102], ["O", "9b", 0.0285, 0.8402, 0.4269], ["O", "9b", 0.0325, 0.8206, 0.809], ["O", "9b", 0.1432, 0.6757, 0.3551], ["O", "9b", 0.1522, 0.4505, 0.8555], ["O", "9b", 0.1594, 0.6676, 0.7382], ["O", "9b", 0.1735, 0.4782, 0.2388]]}}, "notes_on_the_results": {"notes": ["DFT reaches this structure both by itself and after a learned potential has taken the relaxation's first steps. No distortion of lower symmetry was looked for, except any that an order of spins or orbitals brings, so the crystal may be unstable against one.", "In r²SCAN+U the crystal comes out antiferromagnetic instead.", "Through its 6 O, Ni1 shares faces with 1 Ni and 1 Fe, and corners with 6 P. Through its 6 O, Ni2 shares a face with 1 Ni, and corners with 6 P. Through its 6 O, Ni3 shares faces with 2 Fe, and corners with 6 P. Through its 6 O, each Fe shares a face with 1 Ni, and corners with 6 P. Through its 4 O, each P shares corners with 3 Ni and 3 Fe.", "The formation energy is relative to ferromagnetic fcc Ni, ferromagnetic bcc Fe, black P (measured enthalpies usually start from red P or else from white P, which lies higher) and O₂ molecules.", "The FePO₄ in the mixture lies 10 meV per atom below a measured form, which is in space group P3_121 (COD 1518115).", "No other structure of this formula was found to lie lower.", "The magnetic order is undecided, since the lowest states are too close to rank with confidence.", "The Ni and Fe ions lie on a symmetry axis and, by a rough count from the net moment, may have their d level partly filled, and no run started from a Jahn–Teller distortion that alternates from ion to ion. So r²SCAN could have missed a gap that needs such a distortion, or an order of the orbitals or charges.", "Its Fermi level lies about 0.6 eV below a gap of about 0.4 eV, with 3 holes between them for every 36 atoms."]}, "run_times": {"relaxation_and_ground_state": ["The learned potential PET-OMat, first guess at the structure, which DFT may not use (36 atoms): 13 s on 4 vCPUs (AMD EPYC).", "r²SCAN single point, 55 runs: from 14 s (36 atoms, 3×3×3 k-mesh, spin-polarised) to 4.5 min (72 atoms, 32 k-points, spin-polarised, light settings) on 16 vCPUs, summing to 58 min.", "r²SCAN relaxation, 5 runs (36 atoms, spin-polarised): from 80 s (50 k-points, 9 steps) to 2.0 min (98 k-points, 8 steps) on 16 vCPUs, summing to 8.4 min.", "r²SCAN single point (36 atoms, 4×4×4 k-mesh, spin-polarised, light settings): 58 s on 16 vCPUs (Intel Xeon).", "r²SCAN single point with band energies, 2 runs (36 atoms, 6×6×6 k-mesh, spin-polarised): 1.7 min (bands at 7 k-points) and 3.0 min (bands at 90 k-points) on 16 vCPUs (Intel Xeon).", "Together these used 19 vCPU-hours."]}}